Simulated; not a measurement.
{"formula": "Ti3O3N2", "space_group": "Cm", "property": "point defect", "of": {"defect": "Mn on Ti's site", "site": ["Ti", "2a", 0.73, 0, 0.8882]}, "method": {"name": "HSE06 supercell at one k-point, with the atoms held where r²SCAN left them after a search in PBEsol, and corrected for its size", "program": "VASP 6.6.1, with our DFT code for the band gap and the permittivities, and pydefect 0.10.1 for the correction", "known_error": "Twelve levels of V to Ni in five semiconductors, none an oxide or halide, lay 0.2 eV too near the valence band on average and up to 0.75."}, "notes": ["VASP then ran HSE06 on five of the defect's structures and on the perfect cell, with the atoms held. Those are the states that were stable in r²SCAN or might become so, with any other spin that lay lowest in PBEsol but that neither of the two could hold, and the hybrid hasn't tested any other charge. The valence-band top is the perfect cell's highest level, moved by r²SCAN's step from its k-point to the true top, and the gap of 3.0 eV is HSE06's by our DFT code.", "Only the nearest neighbours are listed, so longer bonds may be left out.", "In such a compound of Ti, HSE06's gap may be too wide as well as too narrow, and the levels' depths err with it.", "The remaining notes are on the crystal's structure and ground state.", "The gap in r²SCAN is typically 20 to 30% too narrow, by our tests."], "caution": "Some of these results are doubtful; see the notes after them.", "values": {"host_band_gap_eV": 2.98, "stable_charges": [3, 2, 1, 0, -1], "transition_levels": [{"charges": "+3/+2", "above_valence_band_eV": 0.11, "below_conduction_band_eV": 2.86}, {"charges": "+2/+1", "above_valence_band_eV": 0.44, "below_conduction_band_eV": 2.54}, {"charges": "+1/0", "above_valence_band_eV": 0.94, "below_conduction_band_eV": 2.04}, {"charges": "0/-1", "above_valence_band_eV": 1.92, "below_conduction_band_eV": 1.05}]}, "structure": {"cell": {"a": 9.812, "b": 3.777, "c": 9.899, "beta": 90.57}, "sites": [["Ti", "2a", 0, 0, 0], ["Ti", "2a", 0.0079, 0, 0.3932], ["Ti", "2a", 0.0652, 0, 0.6951], ["Ti", "2a", 0.675, 0, 0.1936], ["Ti", "2a", 0.7204, 0, 0.4966], ["Ti", "2a", 0.73, 0, 0.8882], ["O", "2a", 0.1121, 0, 0.1842], ["O", "2a", 0.5503, 0, 0.0184], ["O", "2a", 0.6155, 0, 0.6898], ["O", "2a", 0.8186, 0, 0.3256], ["O", "2a", 0.909, 0, 0.8215], ["O", "2a", 0.9099, 0, 0.559], ["N", "2a", 0.1694, 0, 0.8663], ["N", "2a", 0.1708, 0, 0.5209], ["N", "2a", 0.5591, 0, 0.3649], ["N", "2a", 0.8192, 0, 0.0599]], "relaxed_in": "r²SCAN", "starting_structure": "a calculated one from the Alexandria database"}, "ground_state": {"method": "r²SCAN", "program": "our DFT code", "energy_above_hull_meV_per_atom": 36, "magnetic_order": "none"}, "notes_on_the_results": {"notes": ["Charges from +3 to −1 were calculated, in a supercell of 80 atoms whose images lie 9.8 Å apart. There, at one mean-value k-point, away from Γ, VASP relaxed 29 defect structures with PBEsol, and then, with r²SCAN, the best at each charge that the defect held. A relaxation stops, often at its first step in the second functional, once it is predicted to gain under 4 meV more in the first or 8 meV in the second, and that gain is counted. One that runs out of steps may have up to 50 meV left. The size correction (after Kumagai and Oba) uses a static permittivity of 26 to 57 by axis. Of three sites it is on the one that is lowest at a charge of +3, by 1.91 and 2.44 eV in PBEsol. Its other charges were started only there, and on another site its levels may differ. Of the six sites that Ti has, only three were calculated.", "As the Fermi level rises through the gap, the defect's charge goes from +3 to +2, then +1, then 0, then −1. (+3/+2) lies 0.11 eV above the valence-band top and 2.86 eV below the conduction-band bottom. (+2/+1) lies 0.44 eV above the valence-band top and 2.54 eV below the conduction-band bottom. (+1/0) lies 0.94 eV above the valence-band top and 2.04 eV below the conduction-band bottom. (0/−1) lies 1.92 eV above the valence-band top and 1.05 eV below the conduction-band bottom.", "Counting from the valence-band top, the study from r²SCAN's energies, in the same gap, has (+3/+1) at 0.68 eV; (+1/0) at 1.15 eV; (0/−1) at 2.23 eV.", "At a charge of +3, it has 3 N at 1.63 to 1.70 Å and 1 O at 1.73 Å, where Ti had 3 O at 1.88 to 2.25 Å and 3 N at 1.90 to 1.99 Å (of which 2 O are now 2.71 to 2.86 Å away), and lies 0.3 Å off the site. At a charge of +2, with one unpaired electron and 65% of the atoms' spin on one Mn, it has 3 N at 1.67 to 1.88 Å and 2 O at 1.85 to 2.14 Å, where Ti had 3 O at 1.88 to 2.25 Å and 3 N at 1.90 to 1.99 Å (of which 1 O is now 2.67 Å away). At a charge of +1, with two unpaired electrons and 79% of the atoms' spin on one Mn, it has 3 N at 1.69 to 1.90 Å and 2 O at 1.89 to 2.05 Å, where Ti had 3 O at 1.88 to 2.25 Å and 3 N at 1.90 to 1.99 Å (of which 1 O is now 2.56 Å away). At a charge of 0, with three unpaired electrons and 89% of the atoms' spin on one Mn, it has 3 N at 1.84 to 1.95 Å and 3 O at 1.89 to 2.24 Å, where Ti had 3 O at 1.88 to 2.25 Å and 3 N at 1.90 to 1.99 Å. At a charge of −1, with four unpaired electrons and 88% of the atoms' spin on one Mn, it has 3 N at 1.87 to 2.05 Å and 3 O at 1.90 to 2.36 Å, where Ti had 3 O at 1.88 to 2.25 Å and 3 N at 1.90 to 1.99 Å.", "At a charge of +2, HSE06 leaves a force of 1.1 eV/Å, net of any in the perfect cell, on an atom, so that state might gain up to some tenths of an eV by relaxing.", "Where Mn has a partly filled d or f shell, its levels are less sure, since its structures and spins come from semilocal functionals, and a hybrid too can misplace such a shell. That near the valence-band top, and at so high a charge, (+3/+2) may not lie in the gap at all, given the error of the correction for the cell's size.", "The remaining notes are on the crystal's structure and ground state.", "Another structure of this formula, one from the Materials Project in space group Cm too but with its atoms arranged differently, lies 26 meV per atom below the crystal."]}, "run_times": {"this_property": ["Our DFT code, r²SCAN single point (16 atoms, 48 k-points): 12 s on 4 vCPUs (AMD EPYC).", "Our DFT code, HSE06 single point with band energies (16 atoms, 60 k-points, bands at 4 k-points): 2.1 min on 16 vCPUs (AMD EPYC).", "Our DFT code, r²SCAN single point with band energies (16 atoms, 108 k-points, bands at 4 k-points): 21 s on 4 vCPUs (AMD EPYC).", "Our DFT code, r²SCAN DFPT Γ-point phonons, permittivity and Born charges with their ground state (16 atoms, 80 k-points, further k-points of its own for the field's response): 61 s on 16 vCPUs (AMD EPYC).", "pydefect, finite-size charge corrections, 33 runs: 2 to 3 s each on 4 vCPUs, summing to 71 s.", "Its runs, timed or not, include those on the perfect crystal, and the semilocal search for the defect's structures."]}}